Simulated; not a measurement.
{"formula": "Na2CdGe2S6", "space_group": "Cc", "property": "orbital make-up of the electronic states", "method": {"name": "r²SCAN, with Löwdin's projections of the states", "program": "our DFT code", "known_error": "In our tests on 61 crystals, our DFT code and VASP agreed within 0.05 eV on a centre and 1 point on a share nine times in ten, but another choice of orbitals often changes a share by 10 to 60% of itself, and typically moves a centre by 0.1 eV, or by 0.3 for an early metal's d and 0.7 for a metal's p."}, "notes": ["Our DFT code projects the states on free atoms' orbitals, made orthogonal by Löwdin's method, and our own script averages over energy, so counts and shares are approximate.", "A shell's centre is the mean energy of the middle 80% of its filled states, over all its element's atoms, and its marks are the means around their 10% and 90% points. Its count includes its share of the bonds, so a formally empty shell has one too.", "In our tests against measurement (in arXiv:1505.05245 and arXiv:2007.11150), r²SCAN put the d states of Zn and Cd 1.6 to 3.2 eV too high.", "Energies are from the valence-band top, and states are counted down to −17 eV. A shell may have gaps between its marks, so its centre is a mean and needn't be a level. Weight in a distant band can pull a mark far out, and the centre too.", "The shares of the highest filled and the lowest empty state are means over any states that are degenerate with them. Those within 0.3 eV can differ, since a flatter band nearby can outweigh that state.", "The rest of the states lies in shells that aren't named, such as most elements' outer s, or in no orbital, as between the atoms. At the lowest empty state it is so large that the named shells are a poor description. Most metals' empty p shells aren't projected on, so their neighbours' counts and shares take in part of that weight.", "The remaining notes are on the crystal's structure and ground state.", "The gap in r²SCAN is typically 20 to 30% too narrow, by our tests."], "structure": {"cell": {"a": 7.338, "b": 12.692, "c": 11.657, "beta": 98.74}, "sites": [["Na", "4a", 0, 0.0091, 0], ["Na", "4a", 0.109, 0.3001, 0.6366], ["Cd", "4a", 0.1693, 0.2503, 0.2895], ["Ge", "4a", 0.0419, 0.6385, 0.512], ["Ge", "4a", 0.3565, 0.0234, 0.7637], ["S", "4a", 0.0962, 0.0553, 0.2746], ["S", "4a", 0.1125, 0.4327, 0.8468], ["S", "4a", 0.304, 0.3417, 0.1265], ["S", "4a", 0.3497, 0.1864, 0.8159], ["S", "4a", 0.3707, 0.2804, 0.485], ["S", "4a", 0.3908, -0.0012, 0.575]], "relaxed_in": "r²SCAN", "starting_structure": "a measured one from the Crystallography Open Database"}, "values": {"filled_shells": {"Cd 4d": {"electrons_per_atom": 10.0, "centre_eV": -7.38, "lower_mark_eV": -7.7, "upper_mark_eV": -6.8}, "Ge 4s": {"electrons_per_atom": 1.2, "centre_eV": -9.84, "lower_mark_eV": -14.1, "upper_mark_eV": -6.0}, "Ge 4p": {"electrons_per_atom": 2.2, "centre_eV": null, "lower_mark_eV": null, "upper_mark_eV": -2.3}, "S 3p": {"electrons_per_atom": 4.8, "centre_eV": -1.89, "lower_mark_eV": -5.0, "upper_mark_eV": -0.4}}, "shares_within_0.3_eV_of_the_valence_band_top_percent": {"S 3p": 96, "Cd 4d": 2, "Ge 4p": 1, "the rest": 2}, "shares_within_0.3_eV_of_the_conduction_band_bottom_percent": {"S 3p": 45, "Ge 4s": 29, "Ge 4p": 7, "the rest": 19}, "shares_of_the_highest_filled_state_percent": {"S 3p": 95, "Cd 4d": 2, "Ge 4p": 1, "the rest": 2}, "shares_of_the_lowest_empty_state_percent": {"S 3p": 31, "Ge 4s": 23, "Ge 4p": 2, "the rest": 43}}, "ground_state": {"method": "r²SCAN", "program": "our DFT code", "energy_above_hull_meV_per_atom": 0, "magnetic_order": "none"}, "notes_on_the_results": {"notes": ["Part of Ge 4p lies far down, among the s bands, which pull its lower mark down to −12.3 eV, and can pull its centre too, which comes out at −6.05 eV, so neither is given as a value."]}, "run_times": {"this_property": ["Our DFT code, r²SCAN single point with density of states (22 atoms, 48 k-points, 405-point k-mesh for the density of states): 1.8 min on 16 vCPUs (AMD EPYC)."]}}